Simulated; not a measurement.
{"formula": "Zr2O", "space_group": "Pnnm", "property": "orbital make-up of the electronic states", "method": {"name": "r²SCAN, with Löwdin's projections of the states", "program": "our DFT code", "known_error": "In our tests on 61 crystals, our DFT code and VASP agreed within 0.05 eV on a centre and 1 point on a share nine times in ten, but another choice of orbitals often changes a share by 10 to 60% of itself, and typically moves a centre by 0.1 eV, or by 0.3 for an early metal's d and 0.7 for a metal's p."}, "notes": ["Our DFT code projects the states on free atoms' orbitals, made orthogonal by Löwdin's method, and our own script averages over energy, so counts and shares are approximate.", "A shell's centre is the mean energy of the middle 80% of its filled states, over all its element's atoms, and its marks are the means around their 10% and 90% points. Its count includes its share of the bonds, so a formally empty shell has one too.", "What a shell has below the lowest energy that is counted, as in the 2s bands of N, O and F, is left out, so its count can be short.", "Energies are from the Fermi level, and states are counted down to −12 eV. A shell may have gaps between its marks, so its centre is a mean and needn't be a level. Weight in a distant band can pull a mark far out, and the centre too.", "Densities of states are of both spins, and are converged to about 5%, except beside narrow peaks and in dips. Those at the Fermi level are averaged over about 0.1 eV, so beside a steep edge they take in its tail.", "The rest of the states lies in shells that aren't named, such as most elements' outer s, or in no orbital, as between the atoms. Most metals' empty p shells aren't projected on, so their neighbours' counts and shares take in part of that weight."], "structure": {"cell": {"a": 5.165, "b": 5.74, "c": 3.214}, "sites": [["Zr", "4g", 0.2411, 0.3377, 0], ["O", "2a", 0, 0, 0]], "relaxed_in": "r²SCAN", "starting_structure": "a calculated one from the Open Quantum Materials Database"}, "values": {"filled_shells": {"Zr 4d": {"electrons_per_atom": 2.8, "centre_eV": -2.05, "lower_mark_eV": -7.0, "upper_mark_eV": -0.5}, "O 2p": {"electrons_per_atom": 4.8, "centre_eV": -6.96, "lower_mark_eV": -7.7, "upper_mark_eV": -5.8}}, "states_at_the_fermi_level_per_eV_per_atom": 0.39, "mean_states_per_eV_per_atom_in_ranges_from_the_fermi_level": {"−1.5 to 0 eV": 0.7, "−0.3 to 0 eV": 0.39, "0 to 0.3 eV": 0.43, "0 to 1.5 eV": 0.49}, "shares_at_the_fermi_level_percent": {"Zr 4d": 82, "O 2p": 4, "the rest": 14}, "states_at_the_fermi_level_per_eV_per_atom_of_its_element": {"Zr 4d": 0.48, "O 2p": 0.045}}, "ground_state": {"method": "r²SCAN", "program": "our DFT code", "energy_above_hull_meV_per_atom": 24, "magnetic_order": "none"}, "notes_on_the_results": {"notes": ["Within 1.5 eV of the Fermi level the density of states, per eV and atom and averaged over about 0.1 eV, is highest (0.94) at −1.15 eV. It stays above half of that from −2.58 to −0.33 eV. Within 1.5 eV of the Fermi level it is lowest (0.38) at −0.05 eV.", "The remaining notes are on the crystal's structure and ground state.", "The crystal lies 24 meV per atom above another structure of this formula, one from OQMD in space group P-31m."]}, "run_times": {"this_property": ["Our DFT code, r²SCAN single point with density of states (6 atoms, 462 k-points, 3,120-point k-mesh for the density of states): 10 s on 16 vCPUs (AMD EPYC)."]}}